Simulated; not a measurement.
{"formula": "CrV2Te4", "space_group": "C2/m", "property": "Bader charges", "method": {"name": "r²SCAN, with Bader's analysis of the density", "program": "our DFT code", "known_error": "In our tests on over 100 crystals, our DFT code's and VASP's mean charges of an element differed by 0.01 e in the median, and by about 0.3 e at most, in perchlorates, where our DFT code's match a calculation with all the electrons."}, "notes": ["A Bader charge is not an oxidation state: in a salt it's usually smaller, and in an alloy it also counts how the atoms share the space.", "Our own script averages the atoms' charges, and gives any maximum of the density on a bond between two like atoms of a non-metal or metalloid to those atoms.", "Electrons between the atoms, as in an electride, count as an atom's unless the density has a maximum there.", "The values leave out spin–orbit coupling.", "The remaining notes are on the crystal's structure and ground state.", "r²SCAN can give a metal moments that are too large, or that the real one lacks, and can choose the wrong order."], "values": {"mean_charges_e": {"Cr": 0.97, "V": 1.13, "Te": -0.81}, "mean_basin_volumes_Å3": {"Cr": 13.0, "V": 12.3, "Te": 33.7}}, "structure": {"cell": {"a": 14.237, "b": 3.964, "c": 6.804, "beta": 116.13}, "sites": [["Cr", "2a", 0, 0, 0], ["V", "4i", 0.2592, 0, 0.3004], ["Te", "4i", 0.1125, 0, 0.4522], ["Te", "4i", 0.3618, 0, 0.0187]], "relaxed_in": "r²SCAN", "starting_structure": "a calculated one from the Materials Project"}, "ground_state": {"method": "r²SCAN", "program": "our DFT code", "energy_above_hull_meV_per_atom": 18, "magnetic_order": "ferromagnetic"}, "notes_on_the_results": {"notes": ["The remaining notes are on the crystal's structure and ground state.", "Another structure of this formula, one from the Materials Project in space group Cm, lies 16 meV per atom below the crystal."]}, "run_times": {"this_property": ["Our DFT code, r²SCAN single point with Bader charges (7 atoms, 512 k-points, spin-polarised): 38 s on 16 vCPUs (AMD EPYC)."]}}